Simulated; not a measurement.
{"formula": "SrAg2F4", "space_group": "C2/m", "property": "band gap", "method": {"name": "HSE06, without phonons or spin–orbit coupling, but for the values that name the coupling", "program": "dft", "known_error": "In our tests on 80 compounds of Cu or Ag, HSE06 missed the measured gap by 0.35 eV on average, and was usually too narrow."}, "notes": ["HSE06's band edges were sought on its k-mesh, at points where the ground state's bands lie at or near their edges, and where its own levels pointed to a narrower gap. So a place that symmetry doesn't fix is usually taken from those bands, and is only rough.", "Coordinates of k are in the reciprocal axes of the conventional cell."], "caution": "The crystal's structure or ground state is in some doubt; see the notes after the results.", "values": {"band_gap_eV": 3.09, "gap_type": "indirect", "valence_top_at": "near k = (0, 0.51, 0)", "conduction_bottom_at": "Γ", "least_direct_gap_eV": 3.43, "least_direct_gap_at": "Γ", "band_gap_with_spin_orbit_eV": 3.05}, "structure": {"cell": {"a": 10.454, "b": 3.83, "c": 6.611, "beta": 107.09}, "sites": [["Ag", "4i", 0.362, 0, 0.4155], ["Sr", "2a", 0, 0, 0], ["F", "4i", 0.1254, 0, 0.3717], ["F", "4i", 0.3874, 0, 0.0918]], "relaxed_in": "r²SCAN", "starting_structure": "a calculated one from the Alexandria database"}, "ground_state": {"method": "r²SCAN", "program": "dft", "energy_above_hull_meV_per_atom": 126, "band_gap_eV": 1.71, "magnetic_order": "none"}, "notes_on_the_results": {"notes": ["The gap with spin–orbit coupling is HSE06's, less the 0.04 eV that the coupling takes from the gap in r²SCAN on this structure.", "The remaining notes are on the crystal's structure and ground state.", "Started from a learned potential's guess instead, DFT relaxes the crystal into another form, with space group P-3m1 and 15.88 Å³ per atom, which is 49 meV per atom lower, and which the energy above the hull doesn't count."]}, "run_times": {"this_property": ["HSE06 single point with band energies (7 atoms, 72 k-points, bands at 4 k-points): 12 s on 16 vCPUs (AMD EPYC).", "r²SCAN+SOC single point with band energies (7 atoms, 72 k-points, with a search for the band edges over many further k-points): 8 s on 16 vCPUs (AMD EPYC).", "Together these used 5.3 vCPU-minutes.", "Of these, the runs added for a study of the band edges with spin–orbit coupling (methods run: r²SCAN+SOC) used 2.1 vCPU-minutes.", "A calculation may also rest on runs that weren't added for it."]}}